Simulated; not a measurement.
{"formula": "Cu2HfAl", "space_group": "Fm-3m", "property": "surface energy and work function", "of": {"face": "(1 1 0)", "termination": "Cu2HfAl, with Cu2HfAl at 2.18 Å beneath it as cut"}, "method": {"name": "r²SCAN on a slab", "program": "dft", "known_error": "In our r²SCAN tests, work functions were 0.2 eV too low on average and up to 0.7 (37 faces of 16 crystals), and five elements' mean surface energies within 21% of measurement; compounds' are untested."}, "notes": ["The surface stress is rough: in our test on one face of a metal, it went from 0.8 to 1.9 N/m with the mesh and the thickness.", "The cut breaks 14.9 Cu–Al (2.67 Å), 14.9 Cu–Cu (3.08 Å), 14.9 Cu–Hf (2.67 Å) and 14.9 Hf–Al (3.08 Å) bonds per nm², for the two new faces together.", "The slab is bare and stoichiometric. A learned potential (PET-OMat) chose its cut and starting positions, from which r²SCAN relaxed it. A reconstruction may have been missed, and no other thickness was tried.", "The values leave out spin–orbit coupling."], "values": {"surface_energy_J_per_m2": 1.94, "work_function_eV": 4.51, "tensile_surface_stress_averaged_over_directions_N_per_m": 2.5, "outer_atoms_move_out_from_slab_middle_A": {"Cu": -0.04, "Hf": 0.02, "Al": -0.01}}, "structure": {"cell": {"a": 6.16}, "sites": [["Cu", "8c", 0.25, 0.25, 0.25], ["Hf", "4a", 0, 0, 0], ["Al", "4b", 0.5, 0.5, 0.5]], "relaxed_in": "r²SCAN", "starting_structure": "a calculated one from the Materials Project", "slab": {"atoms": 28, "thickness_A": 15.2, "surface_cell": {"a": 4.36, "b": 6.16, "gamma": 90.0}}}, "ground_state": {"method": "r²SCAN", "program": "dft", "energy_above_hull_meV_per_atom": 14, "magnetic_order": "none"}, "run_times": {"this_property": ["The learned potential PET-OMat, first guess at the structure, which DFT may not use (4 atoms): 7 s on 4 vCPUs (AMD EPYC).", "The learned potential PET-OMat, screening and relaxations of candidate slabs, 3 runs (at most 112 atoms): from 29 s (1 face) to 89 s (8 faces) on 16 vCPUs (Intel Xeon), summing to 2.7 min.", "r²SCAN relaxation in a fixed cell, 5 runs (cell with vacuum): from 20 s (20 atoms, 81 k-points, 4 steps) to 66 s (32 atoms, 45 k-points, 4 steps) on 16 vCPUs (AMD EPYC), summing to 3.2 min.", "r²SCAN single point, 6 runs: from 22 s (20 atoms, 169 k-points, cell with vacuum) to 93 s (32 atoms, 104 k-points, cell with vacuum) on 16 vCPUs (AMD EPYC), summing to 5.2 min.", "r²SCAN single point, 4 runs: from 34 s (4 atoms, 3,211 k-points) to 65 s (4 atoms, 3,510 k-points) on 4 vCPUs (AMD EPYC), summing to 3.1 min.", "Together these used 3.2 vCPU-hours.", "These runs were for 5 cuts of its faces together."]}}